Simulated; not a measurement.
{"formula": "Ca2ScRh7As3", "space_group": "I-4m2", "property": "Bader charges", "method": {"name": "r²SCAN, with Bader's analysis of the density", "program": "our DFT code", "known_error": "In our tests on over 100 crystals, our DFT code's and VASP's mean charges of an element differed by 0.01 e in the median, and by about 0.3 e at most, in perchlorates, where our DFT code's match a calculation with all the electrons."}, "notes": ["Sites are numbered by element in the order of the structure's list, and are given only where an element's atoms differ by 0.05 e or more.", "A Bader charge is not an oxidation state: in a salt it's usually smaller, and in an alloy it also counts how the atoms share the space.", "Our own script averages the atoms' charges, and gives any maximum of the density on a bond between two like atoms of a non-metal or metalloid to those atoms.", "Electrons between the atoms, as in an electride, count as an atom's unless the density has a maximum there."], "values": {"mean_charges_e": {"Ca": 1.42, "Sc": 1.64, "Rh": -0.52, "As": -0.29}, "charges_of_unlike_sites_e": {"Rh1": -0.52, "Rh2": -0.59, "Rh3": -0.47, "Rh4": -0.48, "As1": -0.22, "As2": -0.33}, "mean_basin_volumes_Å3": {"Ca": 12.9, "Sc": 9.6, "Rh": 19.2, "As": 18.3}}, "structure": {"cell": {"a": 4.058, "c": 27.305}, "sites": [["Ca", "4e", 0, 0, 0.1603], ["Sc", "2a", 0, 0, 0], ["Rh", "2b", 0, 0, 0.5], ["Rh", "4e", 0, 0, 0.2915], ["Rh", "4f", 0, 0.5, 0.0696], ["Rh", "4f", 0, 0.5, 0.5692], ["As", "2c", 0, 0.5, 0.25], ["As", "4e", 0, 0, 0.3806]], "relaxed_in": "r²SCAN", "starting_structure": "a calculated one, made by putting other elements into a structure from the Materials Project or the Crystallography Open Database and relaxing it with the learned potential PET-OMat"}, "ground_state": {"method": "r²SCAN", "program": "our DFT code", "energy_above_hull_meV_per_atom": 35, "magnetic_order": "none"}, "run_times": {"this_property": ["Our DFT code, r²SCAN single point with Bader charges (13 atoms, 400 k-points): 70 s on 4 vCPUs (AMD EPYC)."]}}